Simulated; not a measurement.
{"formula": "HoRu2Si2", "space_group": "I4/mmm", "property": "Mössbauer parameters", "of": {"nucleus": "99Ru"}, "method": {"name": "r²SCAN", "program": "our DFT code", "known_error": "In our tests its isomer shifts missed 11 measured ones by 0.06 mm/s on average, of a range of 1.9."}, "notes": ["The parameters are for atoms at rest. Velocities are for the γ ray of 89.4 keV. The coupling is eQVzz, for the excited level's tabulated quadrupole moment Q of +231 mb (Stone, IAEA, INDC(NDS)-0833, 2021).", "The isomer shift is against Ru metal, from the density at the nucleus by a straight line that is fitted to the measured shifts of 11 sites. Four of those are complex ions, which we calculated in salts of our own choice. We haven't compared this nucleus's calculated couplings with measured ones. Any hyperfine field from the 4f moments of Ho is left out.", "The remaining notes are on the crystal's structure and ground state.", "Ho is calculated as trivalent, with its 4f electrons held in the core, so their moment and levels are left out. Its PAW file is pslibrary's, regenerated with an added f projector that was set by agreement with VASP."], "structure": {"cell": {"a": 4.156, "c": 9.481}, "sites": [["Ho", "2a", 0, 0, 0], ["Ru", "4d", 0, 0.5, 0.25], ["Si", "4e", 0, 0, 0.3679]], "relaxed_in": "r²SCAN", "starting_structure": "a measured one from the Crystallography Open Database"}, "values": {"sites": {"Ru": {"isomer_shift_mm_per_s": -0.28, "quadrupole_coupling_mm_per_s": 0.48, "Vzz_1e21_V_per_m2": 6.21, "asymmetry": 0, "Vzz_axis": "along c"}}}, "ground_state": {"method": "r²SCAN", "program": "our DFT code", "energy_above_hull_meV_per_atom": 0, "magnetic_order_without_4f_moments": "none"}, "notes_on_the_results": {"notes": ["By Löwdin's projections, Ru's d orbitals hold 7.57 electrons, and dxy + dx²−y² − (dxz + dyz)/2 − dz² is −0.17, with z along the axis of Vzz. These counts move charge from anions to cations, so they compare only between sites with like neighbours, and to about 0.03 electron. A positive imbalance makes Vzz more positive, but uneven p orbitals, which aren't counted, often outweigh it."]}, "run_times": {"this_property": ["Our DFT code, r²SCAN single point with electric field gradients, 2 runs (5 atoms): 11 s (2,304 k-points) and 16 s (4,800 k-points) on 4 vCPUs (AMD EPYC).", "Our DFT code, r²SCAN single point (5 atoms, 1,152 k-points): 10 s on 4 vCPUs (AMD EPYC).", "Together these used 2.5 vCPU-minutes."]}}